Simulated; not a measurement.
{"material": "amorphous SiO₂/largely crystalline HfO₂ with an oxide layer of 50% Ba and 50% V", "family": "dipole layers between amorphous silica and largely crystalline hafnia", "design": {"dopant": "Ba", "codopant": "V", "share": 50}, "added_cations_1e14_per_cm2": {"Ba": 3.63, "V": 3.63}, "method": "Learned potentials made this structure. NEP89 quenched the two films, and PET-MAD relaxed them, and then, with every mass set to 25 u, melted the middle of the stack at 5000 K, held it at 3200 K for 4.5 ps, cooled it to 1400 K in 9 ps and then to 100 K, and relaxed it. r²SCAN at 500 eV (PAW, Γ point, dipole correction) then relaxed it for up to 12 steps, towards 0.12 eV/Å. Atoms tagged 0 stayed where the potentials put them, and those tagged 2 moved as one body. The undoped stacks' and crystalline oxides' values were calculated beforehand in the DFT code, with the same PAW files. A threshold shift is the vacuum step of a blank, which is the same stack with a layer of HfO₂, less this stack's.", "check_against_measurements": "This method missed its check: for six elements, differences between mean shifts were 0.32 V off, where 0.25 was allowed and predicting no change gives 0.44. That supports a large change's direction, and not its size. The other quantities are unchecked. No measured shift was compared for Ba. No measured shift was compared for V.", "limits": "There is no silicon channel, gate metal or fixed charge, and the layer was put at the interface by hand. The potentials have no explicit long-range electrostatics. PET-MAD's energies favour large dipoles more than r²SCAN's do, so it probably exaggerates differences between layers. The slab's free faces can set its gap. The melt's height is fixed by an assumed volume for each oxide, which the added thickness mostly repeats.", "note": "This is one small glass. Its step scatters from glass to glass by 0.6 to 1.2 V, depending on the layer, so only the mean of many is a prediction. A state's shares are as the DFT code divides it among the atoms, and another division would give other shares.", "zero_of_the_shifts": "The blank only adds HfO₂ to HfO₂, which should shift nothing, yet its vacuum step lies 0.26 ± 0.05 V from that of the stack with no layer, for an unknown cause. So the zero of these shifts is unsure by about that much, and those from the blank were mostly more negative than the measured ones.", "threshold_shift_of_all_cells_V": {"mean": -0.621, "standard_error": 0.083, "cells": 127, "mean_from_the_stack_with_no_layer": -0.362}, "r2SCAN": {"vacuum_step_hafnia_less_silica_eV": -0.252, "slab_gap_eV": 1.738, "highest_filled_state_shares": {"Si": 0.0, "O": 0.92, "Hf": 0.03, "V": 0.0, "Ba": 0.04}, "lowest_empty_state_shares": {"Si": 0.02, "O": 0.25, "Hf": 0.0, "V": 0.73, "Ba": 0.0}, "threshold_shift_V": -1.288, "largest_force_left_eV_per_angstrom": 0.074, "dopants": {"Ba": {"effective_coordination_number": 6.09, "oxygen_bond_angstrom": 2.727, "share_of_its_oxygens_on_Si": 0.16, "share_of_its_oxygens_on_Hf": 0.58}, "V": {"effective_coordination_number": 3.97, "oxygen_bond_angstrom": 1.715, "share_of_its_oxygens_on_Si": 0.31, "share_of_its_oxygens_on_Hf": 0.31}}, "Si_O_Si_bridges": 45, "oxygens_on_one_Si": 6, "O_O_bonds": 0}, "structure_from_the_learned_potentials": {"cell_angstrom": [10.5, 10.5, 30.0], "elements": "Si O Si O O O O Si Si Si O Si Si O O O O O Si O O O Si Si O O Si O O Si Si O Si O O O O O Si O O Si O O O O O Si Si O O O O Si Si O O O O O O Si Si O O O O Si O Si O O O Hf Hf O Hf Hf O Hf Hf O O O O O O O O O Hf Hf Hf O O O O O O O Hf Hf Hf Hf O O O O Hf O O O Hf O O Hf O O O O O Hf O O O O O Hf O O O O Hf O Hf Hf Hf Hf O O O O O Hf O O O O V O O O O Ba O O Ba O O O Ba V V V Ba O", "tags": "1111100100001101100111010101011000010011100001010010110000011100101110112221112112112111112221111212111212121111121222121121221211121111121112211111111111111111111111", "positions_angstrom": [[6.323, 6.83, 9.558], [9.555, 9.574, 12.416], [1.808, 4.429, 10.529], [3.354, 1.333, 12.104], [7.24, 0.251, 9.869], [4.228, 0.771, 5.968], [3.615, 0.023, 8.323], [10.093, 6.278, 10.084], [8.544, 1.323, 6.084], [1.654, 8.799, 6.589], [7.317, 7.693, 6.066], [6.32, 3.353, 6.12], [7.816, 5.305, 11.531], [7.132, 2.933, 10.018], [10.498, 6.438, 8.51], [6.461, 5.851, 10.845], [8.901, 5.18, 10.325], [3.289, 8.769, 6.419], [4.272, 9.977, 6.938], [6.777, 8.296, 9.966], [8.268, 8.3, 14.207], [6.93, 0.13, 14.721], [1.027, 1.058, 5.8], [5.785, 3.02, 9.113], [3.034, 5.487, 7.985], [4.651, 2.131, 9.868], [7.544, 6.204, 6.708], [9.677, 7.616, 10.887], [8.376, 9.32, 7.949], [4.711, 1.224, 11.216], [7.336, 2.491, 11.569], [3.107, 3.1, 7.094], [0.102, 6.146, 6.93], [7.594, 2.522, 5.536], [7.888, 10.376, 5.668], [8.596, 1.558, 11.929], [9.104, 5.886, 6.401], [1.35, 9.315, 8.13], [1.892, 1.609, 11.423], [9.749, 0.222, 9.954], [0.844, 5.642, 10.892], [2.081, 4.222, 7.63], [1.308, 1.248, 7.405], [0.946, 4.78, 6.622], [2.177, 1.953, 5.022], [0.64, 0.97, 12.165], [8.712, 1.345, 7.729], [6.466, 9.62, 10.781], [7.343, 9.203, 6.669], [6.665, 4.953, 6.128], [5.944, 1.825, 12.109], [1.139, 9.95, 5.541], [4.943, 10.167, 10.864], [4.035, 5.531, 9.226], [8.544, 0.18, 8.853], [5.803, 9.532, 7.06], [6.145, 2.661, 7.599], [0.892, 7.412, 6.28], [7.179, 6.339, 8.287], [7.567, 3.907, 12.341], [1.455, 3.789, 9.069], [9.729, 0.431, 11.589], [2.012, 0.276, 8.517], [4.918, 3.121, 5.284], [1.722, 3.209, 11.566], [10.025, 1.533, 5.44], [1.906, 0.96, 9.953], [6.951, 9.261, 13.949], [5.234, 4.505, 8.962], [3.613, 2.255, 5.794], [4.731, 6.974, 9.271], [5.644, 8.397, 14.529], [2.079, 9.691, 23.13], [9.085, 8.02, 24.26], [0.346, 5.583, 22.652], [2.222, 4.214, 19.552], [9.082, 2.674, 22.02], [7.446, 4.587, 19.497], [9.094, 4.594, 23.157], [2.198, 2.7, 18.096], [5.671, 7.834, 20.353], [7.335, 6.775, 24.388], [5.553, 1.55, 20.287], [7.526, 1.135, 21.789], [5.583, 1.628, 23.834], [3.882, 8.87, 20.922], [7.594, 8.751, 20.219], [5.458, 2.5, 15.833], [3.815, 6.281, 20.751], [3.829, 3.596, 21.732], [3.826, 0.292, 23.667], [7.327, 0.292, 23.678], [5.582, 8.028, 24.253], [10.278, 8.399, 18.489], [0.371, 3.713, 21.517], [10.193, 1.037, 15.209], [0.493, 3.702, 17.711], [3.837, 9.214, 24.97], [1.208, 4.62, 14.521], [9.085, 1.624, 23.85], [3.892, 0.269, 19.911], [0.477, 0.144, 19.829], [1.51, 8.171, 17.373], [3.845, 5.586, 22.65], [7.25, 6.227, 20.726], [2.084, 1.628, 23.832], [9.051, 5.913, 18.928], [2.074, 7.121, 22.453], [3.902, 5.413, 18.878], [3.697, 1.062, 21.839], [0.395, 8.881, 20.918], [5.492, 9.651, 19.216], [2.096, 2.645, 21.996], [5.596, 4.6, 23.147], [2.021, 1.626, 20.014], [0.324, 0.29, 23.677], [5.576, 7.12, 22.448], [3.835, 6.773, 24.391], [0.734, 1.013, 17.86], [0.331, 9.21, 24.978], [2.352, 6.875, 18.701], [7.158, 0.346, 19.707], [7.324, 9.213, 24.978], [0.435, 6.253, 20.682], [2.094, 4.598, 23.148], [0.336, 6.769, 24.397], [7.276, 3.69, 21.561], [7.35, 5.584, 22.65], [9.12, 0.479, 19.556], [7.159, 4.143, 17.572], [8.263, 6.38, 12.63], [5.584, 9.693, 23.118], [5.54, 2.783, 17.75], [6.889, 1.289, 17.964], [0.131, 4.561, 19.417], [9.332, 7.659, 20.186], [5.551, 2.658, 22.033], [2.081, 8.023, 24.258], [9.039, 3.383, 19.902], [2.217, 9.527, 19.085], [0.231, 1.16, 21.787], [9.088, 7.117, 22.452], [9.079, 9.687, 23.132], [2.197, 7.842, 20.518], [2.275, 1.956, 15.952], [0.61, 6.774, 16.254], [3.694, 3.996, 17.406], [0.14, 7.156, 13.485], [9.316, 7.834, 12.73], [3.479, 7.891, 16.386], [6.901, 9.373, 12.305], [9.179, 5.179, 15.12], [5.284, 5.855, 15.692], [3.72, 3.883, 14.545], [5.418, 4.127, 19.496], [1.641, 9.701, 16.015], [8.106, 2.452, 15.506], [3.304, 5.05, 10.582], [3.414, 6.528, 13.978], [3.923, 1.401, 18.172], [4.637, 10.497, 16.041], [0.189, 5.832, 14.859], [1.006, 0.8, 16.153], [4.401, 7.16, 15.109], [7.63, 6.681, 16.571], [5.462, 6.77, 18.707]]}, "structure_after_r2SCAN": {"cell_angstrom": [10.5, 10.5, 30.0], "elements": "Si O Si O O O O Si Si Si O Si Si O O O O O Si O O O Si Si O O Si O O Si Si O Si O O O O O Si O O Si O O O O O Si Si O O O O Si Si O O O O O O Si Si O O O O Si O Si O O O Hf Hf O Hf Hf O Hf Hf O O O O O O O O O Hf Hf Hf O O O O O O O Hf Hf Hf Hf O O O O Hf O O O Hf O O Hf O O O O O Hf O O O O O Hf O O O O Hf O Hf Hf Hf Hf O O O O O Hf O O O O V O O O O Ba O O Ba O O O Ba V V V Ba O", "tags": "1111100100001101100111010101011000010011100001010010110000011100101110112221112112112111112221111212111212121111121222121121221211121111121112211111111111111111111111", "positions_angstrom": [[6.341, 6.849, 9.57], [9.708, 9.604, 12.385], [1.826, 4.458, 10.512], [3.371, 1.404, 12.076], [7.201, 0.307, 9.776], [4.228, 0.771, 5.968], [3.615, 0.023, 8.323], [10.129, 6.302, 10.086], [8.544, 1.323, 6.084], [1.654, 8.799, 6.589], [7.317, 7.693, 6.066], [6.32, 3.353, 6.12], [7.885, 5.351, 11.567], [7.161, 2.971, 10.028], [10.498, 6.438, 8.51], [6.533, 5.9, 10.87], [8.974, 5.178, 10.368], [3.289, 8.769, 6.419], [4.272, 9.977, 6.938], [6.755, 8.333, 9.949], [8.393, 8.41, 14.13], [7.328, 0.372, 14.596], [1.027, 1.058, 5.8], [5.822, 3.037, 9.117], [3.034, 5.487, 7.985], [4.685, 2.145, 9.855], [7.544, 6.204, 6.708], [9.682, 7.652, 10.838], [8.376, 9.32, 7.949], [4.736, 1.267, 11.221], [7.366, 2.537, 11.585], [3.107, 3.1, 7.094], [0.102, 6.146, 6.93], [7.594, 2.522, 5.536], [7.888, 10.376, 5.668], [8.628, 1.593, 11.884], [9.104, 5.886, 6.401], [1.35, 9.315, 8.13], [1.912, 1.662, 11.402], [9.745, 0.217, 9.944], [0.928, 5.724, 10.855], [2.081, 4.222, 7.63], [1.308, 1.248, 7.405], [0.946, 4.78, 6.622], [2.177, 1.953, 5.022], [0.663, 1.03, 12.135], [8.712, 1.345, 7.729], [6.497, 9.682, 10.735], [7.343, 9.203, 6.669], [6.665, 4.953, 6.128], [5.962, 1.884, 12.111], [1.139, 9.95, 5.541], [4.976, 10.202, 10.915], [4.061, 5.524, 9.209], [8.544, 0.18, 8.853], [5.803, 9.532, 7.06], [6.145, 2.661, 7.599], [0.892, 7.412, 6.28], [7.179, 6.339, 8.287], [7.596, 3.949, 12.36], [1.445, 3.807, 9.061], [9.767, 0.471, 11.57], [2.012, 0.276, 8.517], [4.918, 3.121, 5.284], [1.69, 3.251, 11.542], [10.025, 1.533, 5.44], [1.919, 0.992, 9.936], [7.192, 9.505, 13.834], [5.281, 4.526, 8.948], [3.613, 2.255, 5.794], [4.746, 6.968, 9.283], [5.788, 8.8, 14.324], [2.528, 10.178, 22.954], [9.534, 8.507, 24.084], [0.794, 6.07, 22.476], [2.68, 4.647, 19.413], [9.537, 3.155, 21.864], [7.901, 5.01, 19.365], [9.543, 5.081, 22.982], [2.641, 3.141, 17.946], [6.088, 8.283, 20.175], [7.784, 7.262, 24.212], [5.996, 2.059, 20.054], [7.956, 1.613, 21.607], [6.032, 2.115, 23.658], [4.302, 9.339, 20.761], [8.014, 9.203, 20.076], [5.894, 2.847, 15.762], [4.272, 6.76, 20.563], [4.281, 4.088, 21.571], [4.275, 0.78, 23.491], [7.776, 0.779, 23.503], [6.031, 8.516, 24.078], [10.682, 8.799, 18.321], [0.817, 4.192, 21.361], [10.688, 1.465, 15.022], [0.957, 4.174, 17.554], [4.286, 9.702, 24.794], [1.657, 4.877, 14.451], [9.534, 2.111, 23.674], [4.32, 0.719, 19.769], [0.914, 0.606, 19.675], [1.879, 8.558, 17.214], [4.294, 6.074, 22.474], [7.67, 6.692, 20.543], [2.533, 2.115, 23.656], [9.478, 6.326, 18.792], [2.523, 7.608, 22.278], [4.338, 5.861, 18.705], [4.18, 1.561, 21.669], [0.82, 9.346, 20.745], [5.921, 10.108, 19.061], [2.554, 3.141, 21.824], [6.044, 5.088, 22.971], [2.471, 2.081, 19.857], [0.773, 0.777, 23.501], [6.025, 7.607, 22.272], [4.284, 7.26, 24.215], [1.164, 1.463, 17.694], [0.78, 9.697, 24.803], [2.737, 7.284, 18.543], [7.606, 0.779, 19.567], [7.774, 9.7, 24.803], [0.88, 6.723, 20.511], [2.543, 5.085, 22.973], [0.784, 7.256, 24.221], [7.733, 4.165, 21.4], [7.799, 6.072, 22.474], [9.56, 0.881, 19.367], [7.599, 4.505, 17.46], [8.37, 6.404, 12.666], [6.033, 10.18, 22.942], [5.963, 3.165, 17.681], [7.338, 1.664, 17.798], [0.584, 5.018, 19.263], [9.753, 8.113, 20.03], [5.994, 3.139, 21.853], [2.53, 8.51, 24.083], [9.504, 3.804, 19.733], [2.63, 9.958, 18.908], [0.665, 1.634, 21.607], [9.537, 7.604, 22.276], [9.528, 10.174, 22.957], [2.619, 8.3, 20.339], [2.754, 2.346, 15.798], [0.984, 7.124, 16.112], [4.143, 4.413, 17.258], [0.308, 7.249, 13.381], [9.433, 7.876, 12.686], [3.817, 8.198, 16.249], [7.131, 9.55, 12.192], [9.602, 5.345, 15.1], [5.676, 6.231, 15.484], [4.208, 4.197, 14.429], [5.848, 4.604, 19.353], [2.066, 10.096, 15.872], [8.517, 2.7, 15.502], [3.35, 5.004, 10.559], [3.709, 6.817, 13.829], [4.331, 1.808, 18.019], [5.034, 10.835, 16.004], [0.585, 6.034, 14.819], [1.471, 1.21, 15.997], [4.692, 7.484, 14.943], [8.017, 6.956, 16.458], [5.873, 7.247, 18.498]]}, "run_times": ["melt and quench of 2 cells with the learned potential PET-MAD, 64 runs (166 atoms): 2,913 to 5,235 s each on 4 vCPUs (AMD EPYC, Intel Xeon).", "r²SCAN relaxation, 128 runs (166 atoms): 122 to 1,188 s each on 16 vCPUs (AMD EPYC, Intel Xeon).", "HSE06 single point, 4 runs (166 atoms): 581 to 1,053 s each on 16 vCPUs (AMD EPYC)."]}